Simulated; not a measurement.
{"formula": "YAu2Al5", "space_group": "Immm", "property": "optical response and colour of a metal", "method": {"name": "r²SCAN", "program": "dft", "known_error": "In our tests on 21 metals, its reflectance near 633 nm missed the measured one by 4 percentage points in the median, but by 19 to 28 in copper, TiN and AuAl₂, and in an earlier test by 38 in VN."}, "notes": ["The spectrum is that of independent particles, without local fields or spin–orbit coupling. The free electrons' damping isn't calculated, but taken as 0.1 eV. The transitions between bands are smeared by 0.1 eV, and their lifetimes, which would smooth peaks and dips, are left out.", "A reflectance is a flat surface's at normal incidence, and the colour is that of its mirror reflection in daylight. They and ε are means over polarisations. The film is free-standing and has that mean ε, and the sunlight is AM1.5G. The sphere is far smaller than the wavelength, and a value for a range is a mean over photon energy.", "r²SCAN puts the filled d bands of Au too high, so any transitions from them begin too low, in a true metal by some tenths of an eV.", "The lowest plasmon is taken as the first energy at which ε₁ rises through zero with an ε₂ under 2, or under 5 if that zero is sharp. The strongest peak of energy loss can lie far higher. Over 8 eV ε₁ often grazes zero, so the plasmon can be many eV wide, and another zero could have counted. Its energy hasn't been tested against measurement."], "values": {"unscreened_plasma_energy_of_free_electrons_eV": 4.69, "least_unscreened_plasma_energy_over_polarisations_eV": 4.06, "polarisation_of_plasmon_and_onset": "along a", "lowest_plasmon_eV": 15.23, "interband_onset_eV": null, "reflectance_percent": {"450 nm": 65, "550 nm": 63, "633 nm": 61, "650 nm": 62}, "permittivity_at_633_nm": {"ε1": 1.1, "ε2": 34}, "interband_ε2": {"0.5 eV": 26, "0.75 eV": 28, "1 eV": 31, "1.25 eV": 30, "1.5 eV": 33, "2 eV": 34, "3 eV": 18, "5 eV": 5.6}, "colour_CIELAB": {"L*": 83, "a*": -1, "b*": -2, "C*": 2}, "sunlight_absorbed_by_an_opaque_piece_percent": 38, "daylight_through_a_10_nm_film_percent": 12, "width_of_hyperbolic_range_eV": 0.0, "absorption_of_a_small_sphere_in_water_um2_per_um3": {"400 to 700 nm": 9.4, "700 to 1350 nm": 3.8}, "mean_interband_ε2_from_800_to_2500_nm": 30}, "structure": {"cell": {"a": 4.045, "b": 7.508, "c": 9.742}, "sites": [["Y", "2a", 0, 0, 0], ["Au", "4j", 0.5, 0, 0.238], ["Al", "2d", 0.5, 0, 0.5], ["Al", "8l", 0, 0.1854, 0.3562]], "relaxed_in": "r²SCAN", "starting_structure": "a calculated one from the Alexandria database"}, "ground_state": {"method": "r²SCAN", "program": "dft", "energy_above_hull_meV_per_atom": 78, "magnetic_order": "none"}, "notes_on_the_results": {"notes": ["The free electrons' plasma energy is 4.69 eV (5.6 along a, 4.1 along b and 4.2 along c). The plasmon is given for light polarised along a, where the crystal conducts best. That polarisation's ε₁ first rises through zero at 1.11 eV, but with an ε₂ of 24 that is too damped to count as a plasmon. The lowest zero that is sharp, or has little loss, is the plasmon at 15.23 eV.", "Up to 8 eV, the mean ε₂ of the transitions between bands has a local peak of 38 at 1.8 eV. For light polarised along a, the ε₂ of the transitions between bands is already over 1 at 0.3 eV, the lowest energy that is looked at, so no onset is given. A clear window, in which it stays under 1 just above the plasmon, is looked for only where the plasmon lies under 5 eV.", "At 633 nm, by axis, ε is 0.64 + 31i along a, −1.5 + 39i along b and 4.2 + 34i along c. Depending on the polarisation, it reflects 60% along a, 64% along b and 60% along c, a contrast of 4 points.", "The absorption of a small sphere of it in water has no strong, clear peak between 0.5 and 5 eV, but rises to 76 μm² per μm³ by 5 eV. The sphere's plasmon needs ε₁ near −3.5 and a small ε₂.", "From 0.60 eV to 1.10 eV, ε₁ is negative for one polarisation and positive for another, and that is the widest of several such stretches. But to count as hyperbolic it has to be larger in size than ε₂ in both, and no such range is 0.05 eV wide. Within that stretch it comes nearest at 0.89 eV, where ε is −13 + 26i along a, 9.6 + 56i along b and 14 + 27i along c."]}, "run_times": {"this_property": ["r²SCAN single point with independent-particle optics (8 atoms, 432 k-points, 216-point k-mesh for the optics, 82 bands, k·p interpolation between the k-points): 76 s on 4 vCPUs (AMD EPYC)."]}}